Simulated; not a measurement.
{"formula": "Ba2CaB6O12", "space_group": "R-3c", "property": "Seebeck coefficient against doping and temperature", "of": {"carriers": "electrons"}, "method": {"name": "Boltzmann equation at a constant relaxation time, on r²SCAN's bands with spin–orbit coupling", "program": "The DFT code and BoltzTraP2 26.3.1", "known_error": "In our only tests with gaps over 1 eV in r²SCAN, on three oxides and TiCoSb, whose gaps reach 2.2 eV, it fell short of all 14 measured coefficients, typically by a third. Our checks add no k-points between the lines that a note describes, so a value can occasionally be off by several times what they show, above all where many bands cross near an edge, as in a supercell."}, "notes": ["Each mass is that of one parabolic band with as many electrons and the same conductivity or Seebeck coefficient.", "The values without an axis are for grains of all orientations side by side.", "While one sign of carrier conducts, the coefficient depends on how the relaxation time changes with energy, and not on its length. The second set of values has scattering in proportion to the density of states, which in doped crystals missed measurements by more, nearly always falling short, and sometimes had the wrong sign.", "The highest power factor is sought among the dopings of 10¹⁷ to 10²¹ per cm³ that give the coefficient the carriers' own sign, and leave the Fermi level within 0.5 eV of the gap.", "Doping only moves the Fermi level in the static crystal's bands, which is crude at 10²¹ per cm³. Phonon drag and polarons are left out, and whether the crystal can be so doped or so heated isn't calculated.", "The remaining notes are on the crystal's structure and ground state.", "The gap in r²SCAN is typically 20 to 30% too narrow, by our tests."], "values": {"net_doping_per_cm3": [1e+18, 1e+19, 1e+20, 1e+21], "seebeck_coefficient_microvolt_per_K": {"300 K": [-422, -230, -78, null], "600 K": [-512, -316, -138, null], "900 K": [-565, -368, -181, null]}, "seebeck_coefficient_with_scattering_by_density_of_states_microvolt_per_K": {"300 K": [-376, -187, -50, null], "600 K": [-463, -268, -97, null], "900 K": [-513, -316, -133, null]}, "seebeck_coefficient_by_axis_microvolt_per_K": {"a": {"300 K": [-421, -229, -77, null], "600 K": [-512, -315, -137, null], "900 K": [-564, -367, -180, null]}, "c": {"300 K": [-422, null, -78, null], "600 K": [-514, -317, -139, null], "900 K": [-567, -370, -183, null]}}, "conductivity_over_relaxation_time_1e18_per_ohm_m_s": {"300 K": [0.05, 0.49, 4.7, null], "600 K": [0.048, 0.48, 4.6, null], "900 K": [0.045, 0.45, 4.4, null]}, "conductivity_over_relaxation_time_by_axis_1e18_per_ohm_m_s": {"a": {"300 K": [0.04, 0.4, 3.8, null], "600 K": [0.038, 0.38, 3.6, null], "900 K": [0.036, 0.36, 3.5, null]}, "c": {"300 K": [0.069, null, 6.6, null], "600 K": [0.067, 0.67, 6.5, null], "900 K": [0.064, 0.64, 6.2, null]}}, "fermi_level_above_the_conduction_band_bottom_eV": {"300 K": [-0.06, 0.0, 0.13, null], "600 K": [-0.18, -0.05, 0.11, null], "900 K": [-0.32, -0.14, 0.08, null]}, "conductivity_mass_in_electron_masses": {"300 K": [0.57, 0.57, 0.6, null], "600 K": [0.59, 0.59, 0.62, null], "900 K": [0.62, 0.62, 0.64, null]}, "seebeck_mass_in_electron_masses": {"300 K": [0.57, 0.57, 0.58, null], "600 K": [0.58, 0.58, 0.59, null], "900 K": [0.58, 0.58, 0.59, null]}, "highest_power_factor_over_relaxation_time_1e10_W_per_m_K2_s": {"300 K": 3.2, "600 K": 8.7, "900 K": 15}, "doping_at_that_power_factor_per_cm3": {"300 K": 4e+19, "600 K": 1e+20, "900 K": 2e+20}, "seebeck_coefficient_at_that_power_factor_microvolt_per_K": {"300 K": -134, "600 K": -136, "900 K": -146}, "gap_of_these_bands_eV": 5.64}, "structure": {"cell": {"a": 7.153, "c": 35.59}, "sites": [["Ba", "12c", 0, 0, 0.1462], ["Ca", "6a", 0, 0, 0.25], ["B", "36f", 0.0457, 0.2184, 0.4582], ["O", "36f", 0.0024, 0.2507, 0.7937], ["O", "36f", 0.0437, 0.2107, 0.5428]], "relaxed_in": "r²SCAN", "starting_structure": "a calculated one from the Materials Cloud three-dimensional crystals database, as copied in the data set Massive Atomic Diversity"}, "ground_state": {"method": "r²SCAN", "program": "dft", "energy_above_hull_meV_per_atom": 0, "magnetic_order": "none"}, "notes_on_the_results": {"notes": ["The bands have a gap of 5.64 eV, against a gap of 5.64 eV without spin–orbit coupling.", "Within 0.3 eV of their bottom, the conduction bands have minima at Γ (one valley).", "The sums count the calculated bands' states within 1.2 eV of the band edges, with BoltzTraP2's limit on the Fermi function's argument (fd._FD_XMAX) set to 60. For the second set, our script finds the mean squared velocity at each energy in bins of 0.005 meV, on up to eight randomly shifted k-meshes.", "BoltzTraP2 interpolated the bands from 220 k-points that symmetry leaves distinct, and misses further points near the edges by about 1 meV. The crystal's lattice planes lie up to 11.9 Å apart, so each k-point near a band edge was put on a line of 12 across the zone, at right angles to those planes. As a check, the sums were repeated with lines of half as many, and with a Fourier series that is smoother from one line to the next, each time with other random shifts. That changes the given tables of Seebeck coefficients and conductivities by 5% or less, with a coefficient's size taken as at least 86 μV/K and at most 500. Any that it changes by over 5%, or doesn't give, is null, as is an axis's coefficient wherever its conductivity is. So is any mass or power factor that rests on one, or itself changes by over 10%, or whose best doping isn't settled.", "A Seebeck coefficient is also null where the Fermi level would lie over 0.5 eV beyond the gap, which wasn't calculated."]}, "run_times": {"this_property": ["r²SCAN+SOC single point with band energies, 3 runs (42 atoms, 25 k-points): from 34 s (bands at 22 k-points) to 1.9 min (bands at 98 k-points) on 16 vCPUs (Intel Xeon), summing to 3.1 min.", "r²SCAN+SOC single point with band energies (42 atoms, 25 k-points, bands at 130 k-points): 1.9 min on 16 vCPUs (Intel Xeon).", "BoltzTraP2, band interpolation and Boltzmann transport, 3 runs (42 atoms, 25 bands): from 28 s (220 irreducible k-points) to 31 s (144 irreducible k-points) on 4 vCPUs (AMD EPYC), summing to 87 s.", "BoltzTraP2, band interpolation and search for valleys (42 atoms, 25 bands, 96 irreducible k-points): 2 s on 4 vCPUs (AMD EPYC).", "Together these used 86 vCPU-minutes."]}}